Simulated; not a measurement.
{"formula": "Zn3Al2SeS5", "space_group": "R3", "property": "band gap", "method": {"name": "HSE06, without phonons or spin–orbit coupling, but for the values that name the coupling", "program": "dft", "known_error": "In our tests on 150 semiconductors to which it gave 1 to 4 eV, HSE06 missed the measured gap by 0.3 eV on average, and was up to about 1 eV too narrow in ionic ones."}, "notes": ["HSE06's band edges were sought on its k-mesh, at points where the ground state's bands lie at or near their edges, and where its own levels pointed to a narrower gap. So a place that symmetry doesn't fix is usually taken from those bands, and is only rough.", "Coordinates of k are in the reciprocal axes of the conventional cell."], "structure": {"cell": {"a": 6.637, "c": 18.379}, "sites": [["Zn", "9b", 0.0062, 0.3238, 0], ["Al", "3a", 0, 0, 0.165], ["Al", "3a", 0, 0, 0.5028], ["Se", "3a", 0, 0, 0.9435], ["S", "3a", 0, 0, 0.2894], ["S", "3a", 0, 0, 0.6277], ["S", "9b", 0.0244, 0.336, 0.1271]], "relaxed_in": "r²SCAN", "starting_structure": "a calculated one, made by putting other elements into a structure from the Materials Project or the Crystallography Open Database and relaxing it with the learned potential PET-OMat"}, "values": {"band_gap_eV": 3.44, "gap_type": "indirect", "valence_top_at": "near k = (0.21, −0.09, 0.02)", "conduction_bottom_at": "Γ", "least_direct_gap_eV": 3.47, "least_direct_gap_at": "Γ", "band_gap_with_spin_orbit_eV": 3.41}, "ground_state": {"method": "r²SCAN", "program": "dft", "energy_above_hull_meV_per_atom": 28, "band_gap_eV": 2.9, "magnetic_order": "none"}, "notes_on_the_results": {"notes": ["At their nearest, the two edges' k-points lie 0.20 Å⁻¹ apart.", "The gap with spin–orbit coupling is HSE06's, less the 0.03 eV that the coupling takes from the gap in r²SCAN on this structure."]}, "run_times": {"this_property": ["HSE06 single point with band energies (11 atoms, 50 k-points, bands at 4 k-points): 34 s on 16 vCPUs (AMD EPYC).", "r²SCAN+SOC single point with band energies (11 atoms, 50 k-points, with a search for the band edges over many further k-points): 25 s on 16 vCPUs (AMD EPYC).", "Together these used 16 vCPU-minutes.", "Of these, the runs added for a study of the band edges with spin–orbit coupling (methods run: r²SCAN+SOC) used 6.7 vCPU-minutes.", "A calculation may also rest on runs that weren't added for it."]}}